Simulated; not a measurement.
{"formula": "Ac3NpP2N8", "space_group": "P-3m1", "property": "magnetic ground state among collinear orders", "method": {"name": "r²SCAN", "program": "dft", "known_error": "On compounds of Ce, Yb and the actinides in our tests, it told rightly whether a magnet has a net moment or is an antiferromagnet in 29 of 41, and gave moments to 30 of 43 that have no magnetic order."}, "notes": ["The moments are spins alone, and a site's is that within a sphere whose radius is about 0.4 of its atom's shortest bond.", "The values with spin–orbit coupling rest on a further run, with no atom moved and the spins started along c. All the others leave it out. A small change in an actinide's spin doesn't show that the coupling matters little.", "A partly filled 5f shell has several states in r²SCAN, and a calculation can end in one that is up to 0.1 eV per atom above the lowest, with another gap and another ranking of the magnetic orders.", "The moments on neptunium are the spins alone, without the orbital moment, which opposes the spin and is usually as large or larger. The real moments on neptunium, and their order, may be quite different, or they may vanish.", "r²SCAN puts the filled 5f levels of neptunium too high and the empty ones too low, so the real gap may be much wider than r²SCAN's.", "The ground state's two gaps alone don't show whether spin–orbit coupling has inverted the bands.", "With spin–orbit coupling a gap in r²SCAN is usually too narrow, unless the bands are inverted, so it needn't be nearer the real one than the gap without."], "caution": "Some of these results are doubtful; see the notes after them.", "values": {"magnetic_order": "antiferromagnetic", "kind_of_order_is_decided_in_this_method": false, "net_moment_μB_per_formula_unit": 0.0, "site_moments_μB": {"Np": [1.88, -1.88]}, "with_spin_orbit": {"sizes_of_spin_moments_μB": {"Np": 1.76}}, "without_it_on_the_same_k_points": {"sizes_of_spin_moments_μB": {"Np": 1.88}}, "list_of_orders": [{"order": "the ground state's order (spins opposed in none of the Np–Np pairs at 5.71 Å and all at 7.28 Å)", "energy_meV_per_magnetic_atom": -0.5}, {"order": "parallel spins", "energy_meV_per_magnetic_atom": 0}, {"order": "spins opposed in 2/3 of the Np–Np pairs at 5.71 Å and all at 7.28 Å", "energy_meV_per_magnetic_atom": 4.2}, {"order": "spins opposed in 2/3 of the Np–Np pairs at 5.71 Å and half at 7.28 Å", "energy_meV_per_magnetic_atom": 4.6}]}, "structure": {"cell": {"a": 5.711, "c": 7.28}, "sites": [["Ac", "1a", 0, 0, 0], ["Ac", "2d", "1/3", "2/3", 0.321], ["Np", "1b", 0, 0, 0.5], ["P", "2d", "1/3", "2/3", 0.7792], ["N", "2d", "1/3", "2/3", 0.9974], ["N", "6i", 0.1782, 0.8218, 0.6875]], "relaxed_in": "r²SCAN", "starting_structure": "a calculated one from the Alexandria database"}, "ground_state": {"method": "r²SCAN", "program": "dft", "energy_above_hull_meV_per_atom": 0}, "notes_on_the_results": {"notes": ["By their coarse meshes of k-points, the list's energies can be several meV off.", "The magnetic order is undecided, since the lowest states are too close to rank with confidence. One of them has a net moment of 2.0 μB per formula unit, and the values are for another. Spins are parallel out to 5.71 Å, and opposed in all of the Np–Np pairs at 7.28 Å and in all at 9.25 Å. The spins form alternating (001) layers, 7.3 Å apart.", "This is the lowest state found from six collinear starts. The list's distances and energies, per Np, are from rougher runs with fewer k-points, on the structure relaxed from parallel spins. With the full k-points, and relaxed only where that promised a gain, this state lies 0.5 meV per Np below parallel spins. Relaxing this order promised next to no gain, so its structure is the one to which the parallel start relaxed. The gap depends on the order: in r²SCAN and on the same k-points, another state, with a net moment of 2.0 μB per formula unit, has a gap that is 0.08 eV narrower. The list leaves out further states, from +5.1 up."]}}